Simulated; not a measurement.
{"formula": "Ba4SnP4", "space_group": "P4_2/nmc", "property": "refractive index and optical absorption", "method": {"name": "r²SCAN+rVV10 by independent particles, moved to HSE06's gap, without excitons, local fields, phonons or spin–orbit coupling", "program": "dft", "known_error": "In our tests on 54 crystals with direct gaps over 1.2 eV, it missed the refractive index measured below the gap by 3% on average, while Abbe numbers were about a quarter too high, and absorption near the edge was often only half the measured."}, "notes": ["The onsets share the error of HSE06's gap. In our tests on 150 semiconductors to which it gave 1 to 4 eV, HSE06 missed the measured gap by 0.3 eV on average, and was up to about 1 eV too narrow in ionic ones."], "caution": "The crystal's structure or ground state is in some doubt; see the notes after the results.", "structure": {"origin_choice": 2, "cell": {"a": 9.259, "c": 6.888}, "sites": [["Ba", "8g", 0.25, 0.021, 0.5767], ["Sn", "2a", 0.75, 0.25, 0.75], ["P", "8g", 0.25, 0.5231, 0.0434]], "relaxed_in": "r²SCAN+rVV10", "starting_structure": "a calculated one from the Alexandria database"}, "values": {"refractive_index_at_long_wavelengths": 2.82, "electronic_permittivity": 7.95, "refractive_index_at_589_nm": 3.21, "refractive_index_at_589_nm_by_polarisation": {"across c": 3.21, "along c": 3.22}, "birefringence_at_long_wavelengths": 0.025, "birefringence_at_589_nm": 0.005, "abbe_number": null, "onset_of_direct_absorption_at_1_per_μm_eV": 1.43, "onset_above_band_gap_eV": 0.37, "onset_of_direct_absorption_at_10_per_μm_eV": 1.95, "direct_absorption_at_589_nm_per_μm": 11, "efficiency_of_an_ideal_solar_cell_0.5_μm_thick_by_direct_absorption_percent": 22.6}, "ground_state": {"method": "r²SCAN+rVV10", "program": "dft", "energy_above_hull_meV_per_atom": 32, "magnetic_order": "none"}, "notes_on_the_results": {"notes": ["Every transition is moved up by 0.43 eV, which makes the least direct gap 1.07 eV, as in HSE06. That is also its band gap.", "The transition across r²SCAN+rVV10's least direct gap, at Γ, is forbidden or nearly so: its Kane energy 2|p|²/m is under 0.01 eV. The first transition at that point whose mean Kane energy is 1 eV or more lies 0.76 eV higher.", "Direct absorption that is under 1 per μm, but can still matter in a thick piece, begins at the least direct gap of 1.07 eV.", "The polarisations' onsets lie close together: their spread, from where one reaches 1 per μm to where all do, is 0.07 eV.", "Up to 8 eV, the mean ε₂, smoothed, has a peak of 10 at 4.9 eV.", "Light of 589 nm lies above the direct gap, so the index there is the real part of a complex one, which we haven't tested and which can change fast with the wavelength. The mean index doesn't rise from 656 nm to 486, where it is 3.34 and 3.28, so it has no Abbe number.", "Sunlight (AM1.5G) offers 45.1 mA/cm² above the band gap of 1.06 eV, of which a film 500 nm thick on a mirror, with no reflection at its front, absorbs 32.2. With only the radiative loss of a perfect absorber with that gap, a film's efficiency would be 22.6%.", "The remaining notes are on the crystal's structure and ground state.", "At its size, the gap in r²SCAN+rVV10 is typically 20 to 40% too narrow, by our tests, and can be under half the real one."]}, "run_times": {"this_property": ["HSE06 single point with band energies (18 atoms, 36 k-points, bands at 5 k-points): 34 s on 32 vCPUs (AMD EPYC).", "r²SCAN+rVV10 single point with independent-particle optics, 2 runs (18 atoms, 54 k-points): 55 s (1 k-point for the optics, 70 empty bands) and 23 min (142 empty bands) on 4 vCPUs (AMD EPYC).", "Together these used 1.9 vCPU-hours."]}}